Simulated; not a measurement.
{"formula": "KAgZrS3", "space_group": "P2_1/m", "property": "relaxed structure and formation energy", "method": {"name": "r²SCAN", "program": "dft", "known_error": "On compounds other than oxides and halides in our tests, it missed measured formation enthalpies by 0.06 eV per atom and volumes by 1.6% on average. Its competing phases and elements may have used any of our builds. Put on one zero, their energies agreed within 0.13 meV per atom in nine of ten, but about one magnetic run in fifty ended in another state."}, "notes": ["A learned potential took the relaxation's first steps, and DFT finished it. No distortion of lower symmetry was looked for, except any that an order of spins or orbitals brings, so the crystal may be unstable against one.", "The hull is built from a list of measured and predicted phases of these elements, in the same method. Most of those were relaxed by a learned potential and then loosely by DFT, which in a few left the potential's cell as it was.", "In our tests the cohesive energies of 22 transition metals missed by 0.4 eV per atom on average, and a compound carries its elements' errors in proportion.", "A label such as S1 counts that element's sites, in the structure's order.", "The formation energy is relative to bcc K, fcc Ag, ω-Zr (lower in r²SCAN than its usual form) and orthorhombic S₈.", "Our list of phases has no other structure of this formula, so none was compared.", "r²SCAN puts Cu's and Ag's filled d levels too high, so such a compound's gap is typically 0.6 to 1.1 eV too narrow, and can close."], "values": {"formation_energy_eV_per_atom": -1.38, "energy_above_hull_meV_per_atom": 0, "cohesive_energy_eV_per_atom": 4.43, "band_gap_eV": 1.09, "gap_is_direct": false, "least_direct_gap_eV": 1.17, "density_g_per_cm3": 3.89, "volume_Å3_per_atom": 23.77, "magnetic_order": "none", "dimensions_of_bonding": 3, "is_polar": false, "nearest_neighbours_Å": {"Ag–S": 2.47, "Zr–S": 2.53, "K–S": 3.2}, "neighbours": {"K": "7 S at 3.20 to 3.43 Å [1 more S at 4.04 Å]", "Ag": "4 S (1 at 2.47, 2 at 2.58 and 1 at 2.71 Å), 2 Ag at 2.77 Å and 2 Zr at 3.14 Å [AgS₄ tetrahedron, angles 97 to 117°]", "Zr": "6 S at 2.53 to 2.65 Å and 2 Ag at 3.14 Å [ZrS₆ octahedron, angles 82 to 103°]", "S1": "1 Ag at 2.47 Å, 2 Zr at 2.61 Å and 3 K (1 at 3.40 and 2 at 3.43 Å)", "S2": "3 Zr (2 at 2.63 and 1 at 2.65 Å) and 2 K at 3.20 Å", "S3": "1 Zr at 2.53 Å, 3 Ag (2 at 2.58 and 1 at 2.71 Å) and 2 K at 3.33 Å"}, "shortest_distances_of_other_pairs_Å": {"K–Ag": 3.7, "K–K": 3.86, "Zr–Zr": 3.86}, "lowest_mixture_of_other_formulas": [{"formula": "K2Zr2S5", "space_group": "P2_1/m", "share_of_atoms": 0.6, "formation_energy_eV_per_atom": -1.77, "structure_is_from": "our own calculations"}, {"formula": "KAg5S3", "space_group": "P-62c", "share_of_atoms": 0.3, "formation_energy_eV_per_atom": -0.406, "structure_is_from": "the Materials Project"}, {"formula": "ZrS2", "space_group": "P-3m1", "share_of_atoms": 0.1, "formation_energy_eV_per_atom": -1.793, "structure_is_from": "the Materials Project"}], "energy_above_that_mixture_meV_per_atom": -17}, "structure": {"cell": {"a": 8.339, "b": 3.86, "c": 9.355, "beta": 108.72}, "sites": [["K", "2e", 0.2322, 0.25, 0.2644], ["Ag", "2e", 0.0746, 0.25, 0.6065], ["Zr", "2e", 0.6834, 0.25, 0.1568], ["S", "2e", 0.1237, 0.25, 0.8817], ["S", "2e", 0.5361, 0.25, 0.8603], ["S", "2e", 0.7423, 0.25, 0.439]], "relaxed_in": "r²SCAN", "before_relaxation": {"source": "a calculated one from the Alexandria database", "space_group": "P2_1/m", "cell": {"a": 8.409, "b": 3.875, "c": 9.446, "beta": 109.12}, "sites": [["K", "2e", 0.234, 0.25, 0.2647], ["Ag", "2e", 0.0767, 0.25, 0.6089], ["Zr", "2e", 0.6837, 0.25, 0.1566], ["S", "2e", 0.1245, 0.25, 0.8827], ["S", "2e", 0.5356, 0.25, 0.8608], ["S", "2e", 0.7426, 0.25, 0.4384]]}}, "notes_on_the_results": {"notes": ["Through its 4 S, Ag shares edges with 2 Ag and 2 Zr, and corners with 2 Ag (Ag–S–Ag 97°) and 1 Zr. Through its 6 S, Zr shares edges with 2 Ag and 4 Zr, and a corner with 1 Ag. That count leaves out K.", "The relaxed crystal is itself among the listed phases, one from Alexandria.", "No moments survive from a start with parallel spins.", "The band gap is indirect, from Γ to the zone-boundary point k = (0, 0, 0.5). The least direct gap lies at Γ. Here k is in the reciprocal axes of the conventional cell."]}, "run_times": {"relaxation_and_ground_state": ["The learned potential PET-MAD, first guess at the structure, which DFT may not use (12 atoms): 15 s on 4 vCPUs (AMD EPYC).", "r²SCAN single point, 2 runs (12 atoms): 12 s (144 k-points) and 13 s (36 k-points, spin-polarised) on 4 vCPUs (Intel Xeon).", "r²SCAN relaxation (12 atoms, 36 k-points, 6 steps): 35 s on 4 vCPUs (Intel Xeon Platinum 8259CL).", "r²SCAN single point with band energies, 2 runs (12 atoms, 36 k-points): 14 s (bands at 14 k-points) and 38 s (bands at 89 k-points) on 4 vCPUs (Intel Xeon).", "Together these used 8.5 vCPU-minutes."]}}